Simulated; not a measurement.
{"formula": "KLiHgTe2", "space_group": "I-4m2", "property": "refractive index and optical absorption", "method": {"name": "r²SCAN+rVV10 by independent particles, moved to HSE06's gap, without excitons, local fields, phonons or spin–orbit coupling", "program": "dft", "known_error": "In our tests on 54 crystals with direct gaps over 1.2 eV, it missed the refractive index measured below the gap by 3% on average, while Abbe numbers were about a quarter too high, and absorption near the edge was often only half the measured."}, "notes": ["If p, d or f levels of Hg and Te form a band edge, spin–orbit coupling mixes them, which can shrink the spread between polarisations.", "The onsets share the error of HSE06's gap. In our tests on 150 semiconductors to which it gave 1 to 4 eV, HSE06 missed the measured gap by 0.3 eV on average, and was up to about 1 eV too narrow in ionic ones.", "The remaining notes are on the crystal's structure and ground state.", "Without spin–orbit coupling, a narrow gap in r²SCAN+rVV10 of a compound of Sb, Te, Hg or Tl can be too wide as well as too narrow.", "With spin–orbit coupling a gap in r²SCAN+rVV10 is usually too narrow, so it needn't be nearer the real one than the gap without."], "caution": "Some of these results are doubtful; see the notes after them.", "values": {"refractive_index_at_long_wavelengths": 2.7, "electronic_permittivity": 7.28, "refractive_index_at_589_nm": 3.16, "refractive_index_at_589_nm_by_polarisation": {"across c": 3.17, "along c": 3.15}, "birefringence_at_long_wavelengths": 0.16, "birefringence_at_589_nm": 0.023, "abbe_number": null, "onset_of_direct_absorption_at_1_per_μm_eV": 1.42, "onset_above_band_gap_eV": 0.08, "onset_of_direct_absorption_at_10_per_μm_eV": 2.3, "direct_absorption_at_589_nm_per_μm": 6.8, "efficiency_of_an_ideal_solar_cell_0.5_μm_thick_by_direct_absorption_percent": 30.4}, "structure": {"cell": {"a": 4.499, "c": 15.027}, "sites": [["K", "2a", 0, 0, 0], ["Li", "2c", 0, 0.5, 0.25], ["Hg", "2d", 0, 0.5, 0.75], ["Te", "4e", 0, 0, 0.3674]], "relaxed_in": "r²SCAN+rVV10", "starting_structure": "a calculated one from the Alexandria database"}, "ground_state": {"method": "r²SCAN+rVV10", "program": "dft", "energy_above_hull_meV_per_atom": 0, "magnetic_order": "none"}, "notes_on_the_results": {"notes": ["Every transition is moved up by 0.35 eV, which makes the least direct gap 1.34 eV, as in HSE06. That is also its band gap.", "The transition across r²SCAN+rVV10's least direct gap, at Γ, is allowed: its Kane energy 2|p|²/m is 3.31 eV, as a mean over polarisations (0.00 across c and 9.9 along c).", "Some polarisation reaches 1 per μm at 1.35 eV, and at 1.61 eV all of them do, a spread of 0.25 eV. By axis, it is first reached at 1.61 eV across c and 1.35 eV along c.", "Up to 8 eV, the mean ε₂, smoothed by 0.1 eV, has peaks of 7.0 at 3.3 eV, 11 at 4.9 eV and 10 at 5.4 eV.", "Light of 589 nm lies above the direct gap, so the index there is the real part of a complex one, which we haven't tested and which can change fast with the wavelength. The mean index rises by 0.2923 from 656 to 486 nm, for an Abbe number of 7.4, which doesn't count, since the crystal absorbs at or near those wavelengths.", "Sunlight (AM1.5G) offers 35.0 mA/cm² above the band gap of 1.34 eV, of which a film 500 nm thick on a mirror, with no reflection at its front, absorbs 31.7. With only the radiative loss of a perfect absorber with that gap, a film's efficiency would be 30.4%.", "Spin–orbit coupling, which is left out, narrows the least direct gap by 0.20 eV, and may move the onsets by as much. The absorption at 589 nm could then be much stronger."]}, "run_times": {"this_property": ["HSE06 single point with band energies (5 atoms, 147 k-points, bands at 4 k-points): 30 s on 16 vCPUs (Intel Xeon).", "r²SCAN+rVV10 single point with independent-particle optics (5 atoms, 243 k-points, 60 bands, k·p interpolation between the k-points): 49 s on 4 vCPUs (Intel Xeon).", "r²SCAN+rVV10 single point with independent-particle optics (5 atoms, 243 k-points, 1 k-point for the optics, 9 empty bands): 33 s on 4 vCPUs (Intel Xeon).", "Together these used 13 vCPU-minutes."]}}